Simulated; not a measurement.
{"formula": "InGaMo2O8", "space_group": "P-3m1", "property": "relaxed structure and formation energy", "method": {"name": "r²SCAN+U (U = 2.7 eV on Mo)", "program": "dft", "known_error": "On oxides and halides with a U in our tests, it missed measured formation enthalpies by 0.03 eV per atom and volumes by 1% on average. Its competing phases and elements may have used any of our builds. Put on one zero, their energies agreed within 0.13 meV per atom in nine of ten, but about one magnetic run in fifty ended in another state."}, "notes": ["A learned potential took the relaxation's first steps, and DFT finished it. No distortion of lower symmetry was looked for, except any that an order of spins or orbitals brings, so the crystal may be unstable against one.", "The hull is built from a list of measured and predicted phases of these elements, in the same method. Most of those were relaxed by a learned potential and then loosely by DFT, which in a few left the potential's cell as it was.", "The energies of the metals with a U, and of O₂, F₂ and Cl₂, each have a shift that is fitted to measured formation enthalpies.", "A label such as O1 counts that element's sites, in the structure's order.", "Our list of phases has no other structure of this formula, so none was compared.", "In our tests on oxides, the gap in r²SCAN with a U missed measured ones by 0.5 eV on average, and was about as often too wide as too narrow."], "values": {"formation_energy_eV_per_atom": -1.843, "energy_above_hull_meV_per_atom": 178, "band_gap_eV": 3.42, "gap_is_direct": false, "least_direct_gap_eV": 3.47, "density_g_per_cm3": 4.19, "volume_Å3_per_atom": 16.65, "magnetic_order": "none", "dimensions_of_bonding": 3, "is_polar": false, "nearest_neighbours_Å": {"Mo–O": 1.72, "Ga–O": 1.95, "In–O": 2.9}, "neighbours": {"In": "12 O (6 at 2.90 and 6 at 3.27 Å)", "Ga": "6 O at 1.95 Å [GaO₆ octahedron]", "Mo": "4 O (1 at 1.72 and 3 at 1.78 Å) [MoO₄ tetrahedron]", "O1": "1 Mo at 1.72 Å and 3 In at 3.27 Å", "O2": "1 Mo at 1.78 Å, 1 Ga at 1.95 Å (Mo–O–Ga 161°) and 1 In at 2.90 Å"}, "shortest_distances_of_other_pairs_Å": {"In–Ga": 3.6, "Ga–Mo": 3.68, "In–Mo": 3.78}, "lowest_mixture_of_other_formulas": [{"formula": "In2Mo3O12", "space_group": "P2_1/c", "share_of_atoms": 0.472, "formation_energy_eV_per_atom": -1.947, "structure_is_from": "the Materials Project"}, {"formula": "MoO2", "space_group": "P4_2/mnm", "share_of_atoms": 0.25, "formation_energy_eV_per_atom": -2.052, "structure_is_from": "the Materials Project"}, {"formula": "Ga2O3", "space_group": "C2/m", "share_of_atoms": 0.139, "formation_energy_eV_per_atom": -2.176, "structure_is_from": "the Materials Project"}, {"formula": "InGaO3", "space_group": "P6_3/mmc", "share_of_atoms": 0.139, "formation_energy_eV_per_atom": -2.06, "structure_is_from": "the Materials Project"}], "energy_above_that_mixture_meV_per_atom": 178}, "structure": {"cell": {"a": 5.658, "c": 7.205}, "sites": [["In", "1a", 0, 0, 0], ["Ga", "1b", 0, 0, 0.5], ["Mo", "2d", "1/3", "2/3", 0.2634], ["O", "2d", "1/3", "2/3", 0.0245], ["O", "6i", 0.1603, 0.8397, 0.3389]], "relaxed_in": "r²SCAN+U (U = 2.7 eV on Mo)", "before_relaxation": {"source": "a calculated one from the Open Quantum Materials Database", "space_group": "P-3m1", "cell": {"a": 5.659, "c": 7.083}, "sites": [["In", "1a", 0, 0, 0], ["Ga", "1b", 0, 0, 0.5], ["Mo", "2d", "1/3", "2/3", 0.2572], ["O", "2d", "1/3", "2/3", 0.0108], ["O", "6i", 0.1592, 0.8408, 0.3345]]}}, "notes_on_the_results": {"notes": ["Through its 12 O, In shares faces with 2 Ga, and edges with 6 In and 6 Mo. Through its 6 O, Ga shares faces with 2 In, and corners with 6 Mo. Through its 4 O, Mo shares edges with 3 In, and corners with 3 Ga.", "The formation energy is relative to tetragonal In, α-Ga, Mo's fitted energy and O₂'s fitted energy.", "No moments survive from a start with parallel spins.", "Occupations of the d shells' natural orbitals, out of 1 for each spin, with U = 2.7 eV on Mo: Mo, 0.41 × 2, 0.40, 0.38 × 2 in both spins.", "The band gap is indirect, from A to L. The least direct gap lies at L."]}, "run_times": {"relaxation_and_ground_state": ["The learned potential PET-MAD, first guess at the structure, which DFT may not use (12 atoms): 15 s on 4 vCPUs (Intel Xeon).", "r²SCAN+U single point (12 atoms, 4×4×4 k-mesh, spin-polarised): 11 s on 4 vCPUs (AMD EPYC).", "r²SCAN+U relaxation (12 atoms, 4×4×4 k-mesh, 6 steps): 17 s on 4 vCPUs (AMD EPYC).", "r²SCAN+U relaxation (12 atoms, 240 k-points, 2 steps): 9 s on 16 vCPUs (AMD EPYC).", "r²SCAN+U single point with band energies, 2 runs (12 atoms, 240 k-points): 13 s (bands at 16 k-points) and 17 s (bands at 40 k-points) on 4 vCPUs (AMD EPYC).", "Together these used 7.3 vCPU-minutes."]}}